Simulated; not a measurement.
{"step": "SiHOCH(CH2N(CH3)2)(CH3)* → SiOCH(CH2N(CH3)2)(CH3)* + H*", "face": "δ-Ni₂Si(100)", "about": "Part of a network of reactions for the thermal atomic layer deposition of Ni2Si on itself. The slab was cut from the crystal at rev-vdW-DF2's lattice (a = 5.016, b = 3.715, c = 7.040 Å), and is 6.9 Å thick, with its lowest 44% of atoms held and Ni outermost. In rev-vdW-DF2 it had the lowest surface energy, by only 1 to 3%, of 57 endings of 9 low-index faces that aren't polar, each in its smallest cell, at chemical potentials midway between those of the film's equilibria with its two neighbouring solids. In rev-vdW-DF2's tests of this slab with Cl, CO and an adatom, a finer k-mesh than the energies' moved an energy of adsorption by up to 0.007 eV (0.5%), a wider cell (where the site was the same) by 0.009 eV (0.7%), and more held layers by 0.07 eV (5.0%), where the percentages are of those energies' mean size. The film is taken to be this form of the crystal, though it may grow in another, or be amorphous.", "method": "Plane-wave PAW DFT in our DFT code. rev-vdW-DF2 made the structures and vibrations, from starts that learned potentials proposed, and r²SCAN+rVV10, optB88-vdW and RPBE are single points on those structures. optB88-vdW is close kin to rev-vdW-DF2, so their agreement shows little, and RPBE has no dispersion, so it binds large fragments too weakly. A star marks what is adsorbed. Each fragment is alone in its cell on a clean face, where a film that grows is crowded and rough. Energies are electronic, with no zero-point energy unless they say so. The slab is Ni48Si24, with its lowest 32 atoms held, in a cell of 1.05 nm² by 25 Å, with a dipole correction. Its k-mesh is 2×2 shifted for structures and 3×3 for energies, which are extrapolated from a Gaussian smearing of 0.2 eV. Each energy had a search for lower electronic states. rev-vdW-DF2's also tested for a magnet, and the other methods have spin only where it found one. Wavenumbers are with the slab held still, so by the reduced mass the stretch of a bond to one of its atoms is too low, by up to about half where that atom is much the lighter. Reactants and products are each at their lowest found, and apart, from runs that aren't among those timed here. Atoms count as bonded within 1.22 times the sum of their covalent radii plus 0.1 Å, and hollows of different stacking aren't told apart.", "search": "The learned potential PET-MAD began 18 scans and 40 guesses with the bonds half made, and refined the lowest, which it also tried at 24 other places. Another learned potential climbed from 32 copies of the lowest tops. A second search began from a low pose of SiHOCH(CH2N(CH3)2)(CH3)* that DFT had relaxed, and DFT also tried pulling that apart. DFT tried 4 of the lowest paths, and a lower one may exist. Moves between sites and conformers are taken to be faster than the step. One calculator jumped between all these structures, which is the likely cause of any warning on its trajectory's energy.", "known_errors": ["Against 15 barriers of small molecules on Ru, Rh, Ir and NiAl, derived from measurements (three are those of functionals that match molecular beams, one of them RPBE), the mean absolute error was 0.41 eV (46% of the mean size) in rev-vdW-DF2, 0.50 (55%) in r²SCAN+rVV10, 0.35 (39%) in optB88-vdW and 0.16 (18%) in RPBE. On average rev-vdW-DF2 put the 7 from the gas 0.56 eV (77%) too low, the 5 splittings on the surface 0.29 eV (31%) too low and the 3 recombinations 0.28 eV (22%) too high. In rev-vdW-DF2, 29 differences between them of over 0.2 eV (0.87 on average) were 58% off, and 86% had the right sign. So rev-vdW-DF2 missed our pass mark (0.2 eV and 25%, with differences under 50% off and 85% right in sign). RPBE met it. Trends between faces are barely tested. No measured case had a halogen, a precursor or a large ligand, or was on Mo or a silicide.", "A random 162 steps were searched again on PET-MAD alone, about three times as hard and from another seed. In rev-vdW-DF2 its top was over 0.1 eV lower (about 14% of a typical barrier) in 24, and that much higher in 11. Only 10 of the lower ones were converged saddles that lead to the products, and those were at most 0.5 eV lower.", "As a test of the program alone, VASP made r²SCAN+rVV10 single points on the same structures for 1099 steps of smaller fragments without spin. Its barriers differed from our DFT code's by a mean 0.004 eV (0.6% of their mean size), and by at most 0.03."], "outcome": "On the lowest proposed path DFT found no saddle, and its start relaxed straight to the products. The top is no stationary point: DFT relaxed it with its reacting coordinates held where PET-MAD's path was highest, and with springs on any other bond within the adsorbate that was about to part.", "top_above_the_reactants_eV": {"rev-vdW-DF2": 0.25, "r²SCAN+rVV10": 0.1, "optB88-vdW": 0.44, "RPBE": 0.19, "range": "0.34 eV, 139% of their mean size (0.34 eV without RPBE)"}, "reaction_energy_eV": {"rev-vdW-DF2": -0.08, "r²SCAN+rVV10": -0.25, "optB88-vdW": 0.08, "RPBE": -0.21, "range": "0.33 eV, 213% of their mean size (0.33 eV without RPBE)", "signs": "differ"}, "rates": {"about": "By transition-state theory, at kT/h over the highest in free energy of the top and the two sides, with no tunnelling, diffusion or count of equivalent paths. Where two fragments meet, a constant is per site, and is to be multiplied by both coverages. The adsorbate's atoms vibrate harmonically on a rigid slab, with imaginary modes and those under 50 cm⁻¹ raised to that, which understates the entropy of what is loosely bound.", "°C": [200, 300, 400], "forward": {"rev-vdW-DF2_zero_point_change_to_the_top_eV": -0.07, "rev-vdW-DF2_prefactor_over_the_top_at_300_°C_per_s": "9.5e+12", "log10_rate_constant_per_s": {"rev-vdW-DF2": [10.9, 11.3, 11.6], "r²SCAN+rVV10": [12.6, 12.7, 12.8], "optB88-vdW": [9.0, 9.7, 10.3], "RPBE": [11.6, 11.9, 12.1], "range": [3.6, 3.0, 2.5], "range_without_RPBE": [3.6, 3.0, 2.5]}}, "backward": {"rev-vdW-DF2_zero_point_change_to_the_top_eV": -0.04, "rev-vdW-DF2_prefactor_over_the_top_at_300_°C_per_s": "8.8e+12", "log10_rate_constant_per_s": {"rev-vdW-DF2": [9.7, 10.3, 10.8], "r²SCAN+rVV10": [9.5, 10.2, 10.6], "optB88-vdW": [9.5, 10.2, 10.6], "RPBE": [9.0, 9.7, 10.2], "range": [0.7, 0.6, 0.6], "range_without_RPBE": [0.2, 0.1, 0.2]}}}, "in_rev-vdW-DF2": {"apart": {"SiHOCH(CH2N(CH3)2)(CH3)*": "N to 1 Ni; Si to 2 Ni", "SiOCH(CH2N(CH3)2)(CH3)*": "N to 1 Ni; Si to 4 Ni and 3 Si", "H*": "H to 2 Ni"}, "along_the_path": {"top": {"eV_against_the_top_on_the_structures_mesh": 0.0, "parting_Si20–H21_Å": 2.09, "bonded": "N to 1 Ni; Si to 3 Ni and 3 Si; H to 1 Ni"}, "after": {"eV_against_the_top_on_the_structures_mesh": -0.3, "parting_Si20–H21_Å": 3.03, "bonded": "N to 1 Ni; Si to 4 Ni and 3 Si; H to 2 Ni"}}, "at_the_top": {"bonds_to_the_slab_Å": {"N10–Ni(s)": [2.07], "Si20–Ni(s)": [2.24, 2.27, 2.44], "Si20–Si(s)": [2.6, 2.64, 2.73], "H21–Ni(s)": [1.53]}, "own_bonds_Å": {"C1–C5": 1.52, "C5–C7": 1.54, "C7–N10": 1.49, "N10–C11": 1.49, "N10–C15": 1.49, "C5–O19": 1.43, "O19–Si20": 1.66}, "bader_charge_e": 0.32, "bader_charges_e": {"C1": 0.03, "C5": 0.49, "C7": 0.29, "N10": -0.92, "C11": 0.29, "C15": 0.28, "O19": -1.35, "Si20": 1.25}, "work_function_eV": {"clean": 4.95, "with_it": 3.86}, "d_band_centre_of_the_bonded_atoms_when_clean_eV": -1.57, "largest_move_of_a_slab_atom_Å": 0.34, "wavenumbers_cm-1": "407i 46 66 85 117 136 155 181 214 223 242 283 295 309 324 335 362 414 437 445 478 515 722 832 882 901 968 980 996 1036 1083 1091 1110 1141 1165 1213 1258 1290 1324 1350 1360 1386 1408 1423 1427 1430 1435 1442 1444 1453 1719 2781 2870 2884 2891 2946 2983 2998 3001 3014 3024 3027 3037", "structure_Å": "C1 0.00 0.00 3.73; H2 -0.91 0.54 3.44; H3 0.72 0.72 4.14; H4 -0.25 -0.73 4.51; C5 0.59 -0.70 2.52; H6 0.79 0.05 1.72; C7 1.90 -1.46 2.82; H8 2.06 -1.51 3.92; H9 1.81 -2.49 2.44; N10 3.13 -0.87 2.21; C11 3.36 0.49 2.75; H12 4.30 0.88 2.34; H13 2.55 1.16 2.45; H14 3.42 0.46 3.86; C15 4.27 -1.73 2.64; H16 4.31 -1.78 3.75; H17 4.14 -2.74 2.24; H18 5.21 -1.30 2.27; O19 -0.39 -1.63 2.03; Si20 -0.75 -2.06 0.47; H21 -0.80 -4.09 0.99; Ni(s) 3.08 -0.83 0.14; Ni(s) -0.70 -2.13 -1.97; Si(s) -2.39 -3.81 -0.84; Si(s) -1.28 0.24 -0.60; Si(s) 1.61 -2.48 -0.63; Ni(s) -2.71 -1.57 -0.57; Ni(s) -0.10 -4.04 -0.36"}}, "notes": ["Another path has a saddle in rev-vdW-DF2, at +0.11 eV from this top."], "run_times": ["a search for a fragment's poses with the learned potential PET-MAD (93 atoms): 920 s on 16 vCPUs (AMD EPYC).", "a search for a step's saddles with the learned potential PET-MAD, 2 runs (93 atoms): 681 to 979 s each on 16 vCPUs (AMD EPYC, Intel Xeon).", "rev-vdW-DF2 search for a saddle and its ends in our DFT code, with the learned potential PET-MAD choosing the steps, 4 runs (93 atoms): 628 to 1,446 s each on 16 vCPUs (AMD EPYC, Intel Xeon).", "rev-vdW-DF2 relaxation of a slab in our DFT code (72 atoms): 23 s on 16 vCPUs (AMD EPYC).", "rev-vdW-DF2 single point on a slab in our DFT code, with a search for lower electronic states, 3 runs (72 to 93 atoms): 17 to 836 s each on 16 vCPUs (AMD EPYC, Intel Xeon).", "r²SCAN+rVV10 single point on a slab in our DFT code, with a search for lower electronic states, 2 runs (72 to 93 atoms): 100 to 149 s each on 16 vCPUs (AMD EPYC).", "optB88-vdW single point on a slab in our DFT code, with a search for lower electronic states, 2 runs (72 to 93 atoms): 37 to 57 s each on 16 vCPUs (AMD EPYC).", "RPBE single point on a slab in our DFT code, with a search for lower electronic states, 2 runs (72 to 93 atoms): 30 to 81 s each on 16 vCPUs (AMD EPYC).", "searches for saddles and their ends with a learned potential, and not DFT (93 atoms): 21 s on one shared H100.", "rev-vdW-DF2 force constants of an adsorbate by finite differences in our DFT code, 4 runs (93 atoms): 481 to 1,595 s each on 16 vCPUs (AMD EPYC, Intel Xeon)."]}